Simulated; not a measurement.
{"subject": "Diffusion of one O adatom on Cu(110)", "series": ["Adatoms on Cu(110), in which the adatom changes", "O adatoms on metals' fcc (110) faces, in which the substrate's metal changes"], "substrate": "The cell has Cu₈₄ and one adatom, in 10.07 × 10.68 Å at 90°, and is 23.1 Å high. It was cut from the fcc crystal (a = 3.561 Å in r²SCAN+rVV10), with close-packed rows along x, and its lowest 36 atoms are held. The clean slab was relaxed in each semilocal method, also from one random shake, which found nothing lower by over 0.02 eV. No other reconstruction was tried, whatever the real face does.", "method": {"r²SCAN+rVV10": "Plane-wave PAW in the DFT code, with a cutoff of 570 eV (the middle of a smooth one), 3 × 3 k-points centred on Γ, Gaussian smearing of 0.15 eV extrapolated to zero, and a dipole correction. Sites and saddles were run without spin, unless a test of each found a lower magnetic state. Each site and saddle is converged to 0.03 eV/Å on DFT's own forces, and each saddle's DFT curvature along its path is negative or nearly zero, unless a doubt says otherwise. Forces had an SCF tolerance of 1e-6 eV an atom, which is looser than the default. Each energy had the default, and the program's search for lower electronic states.", "PBEsol": "Converged in the same way at its own lattice constant (+0.1%), with a cutoff of 510 eV. r²SCAN+rVV10's points didn't give its barriers, so it had a search of its own, from those paths.", "RPBE": "Converged in the same way at its own lattice constant (+3.2%), with a cutoff of 510 eV. r²SCAN+rVV10's points didn't give its barriers, so it had a search of its own, from those paths.", "search": "The learned potential PET-MAD-S v1.6.0, corrected to this case's 13 r²SCAN+rVV10 points, proposed the structures. From 7 unlike places it found 3 sites and traced 5 paths between sites. Exchange with the surface's atoms isn't covered. Every energy here is DFT's, but which sites a saddle joins, and the stability of each point in other directions, rest on that corrected potential.", "left_out": "The energies have no zero-point or thermal part, and no spin–orbit coupling. The cell is neutral, and the surface has no defects but those named."}, "known_errors": ["Against 87 measured barriers on flat faces, mostly of metals, r²SCAN+rVV10's median error is 26% (0.08 eV), more often too high than too low, which misses our mark of 20%. Between cases that share an adatom or a substrate and differ by over 0.1 eV, it has the right order in 169 of 186 pairs, with a mean error of 47% of the mean difference. The measurements have errors too, and those of different laboratories sometimes differ severalfold. On the 67 that all three have, the median errors are 25% in r²SCAN+rVV10, 26% in PBEsol and 19% in RPBE.", "Against 26 measured adsorption energies of metal atoms, nearly all on metals, r²SCAN+rVV10's median error is 26% (0.53 eV; always guessing the measured median gives 15%), and it binds too strongly in 21. That misses our mark of 10%.", "A harder search from other starts, begun on another potential, was made for 24 random cases of this sort. It changed none of 31 barriers by over 0.03 eV, and 2 more had a value in only one of the searches. Rearranged structures are only met by chance, and it met one over 0.1 eV below the usual search's lowest in 1 of those cases. In one its lowest site was 1.6 eV (20%) higher.", "In 15 random cases on flat metals, two more layers with a finer k-mesh and more vacuum changed barriers by a mean of 0.01 eV (2% of their mean size) and at most 0.03 eV, and adsorption energies by a mean of 0.04 eV (1% or less of their mean size) and at most 0.14 eV. In 1 case the larger cell gave no barrier. In one more the two cells' lowest sites were unlike structures, 2.8 eV apart.", "In 11 random cases on flat metals, a wider cell changed barriers by a mean of 0.01 eV (3% of their mean size) and at most 0.07 eV, and adsorption energies by a mean of 0.04 eV (1% of their mean size) and at most 0.11 eV. In one more the two cells' lowest sites were unlike structures, 1.1 eV apart."], "meanings": "An adsorption energy is from the clean slab and the free atom, and is negative where the atom binds. A barrier for hopping is the highest saddle on the lowest route that was found from the adatom's lowest site to a copy of it, less that site's energy. A structure counts as rearranged, and not as a site, if an atom of the slab has left its place, or if the adatom lies over 2 Å below where it would touch the slab from above (by covalent radii).", "energies_eV": {"barrier for hopping, in the easiest direction": {"r²SCAN+rVV10": 0.141, "PBEsol": 0.151, "RPBE": 0.205}, "barrier for hopping, in any other direction": {"r²SCAN+rVV10": 0.452, "PBEsol": 0.373, "RPBE": 0.275}, "adsorption energy": {"r²SCAN+rVV10": -4.702, "PBEsol": -5.113, "RPBE": -4.258}}, "agreement_between_methods": ["The barrier for hopping spans 0.064 eV among these 3 methods, or 39% of their mean size.", "The adsorption energy spans 0.855 eV among these 3 methods, or 18% of their mean size.", "They agree on the sign of each energy that more than one of them gives."], "rates_per_second": {"about": "At 25, 100, 250 and 400 °C, for crossing one copy of that saddle from the site that its barrier counts from, by transition-state theory with no tunnelling or recrossing. Every method takes r²SCAN+rVV10's prefactors, which treat the adatom alone, on a held slab, as a quantum harmonic oscillator. The prefactors haven't been checked against measurements, and an error of 0.1 eV in a barrier changes a rate 49-fold at 25 °C and 5.6-fold at 400 °C.", "hopping, in the easiest direction": {"prefactor": "2.0e12, 2.1e12, 2.1e12, 2.2e12 (from vibrations of 4.8, 5.6 and 11.5 THz at the site, and 11.1 and 12.5 THz across the saddle)", "note": "The barrier is under 3 kT from 400 °C in r²SCAN+rVV10 and PBEsol. The motion is then no longer by separate hops, and the rate is only a scale.", "r²SCAN+rVV10": "8.3e9, 2.6e10, 9.3e10, 1.9e11", "PBEsol": "5.6e9, 1.9e10, 7.5e10, 1.6e11", "RPBE": "6.8e8, 3.5e9, 2.3e10, 6.3e10", "fastest_over_slowest": "12, 7.3, 4.1, 3"}, "hopping, in any other direction": {"prefactor": "9.2e11, 1.0e12, 1.1e12, 1.2e12 (from vibrations of 4.8, 5.6 and 11.5 THz at the site, and 15.6 and 15.8 THz across the saddle)", "r²SCAN+rVV10": "2.1e4, 8.0e5, 5.0e7, 4.8e8", "PBEsol": "4.5e5, 9.3e6, 2.9e8, 1.9e9", "RPBE": "2.1e7, 2.0e8, 2.5e9, 1.0e10", "fastest_over_slowest": "9.8e2, 2.5e2, 51, 21"}}, "routes_in_r²SCAN+rVV10": {"barrier for hopping, in the easiest direction": "The route runs along the close-packed rows. On the corrected potential the route has 2 moves, of 1.3 and 1.3 Å, and advances by (2.5, 0.0) Å.", "barrier for hopping, in any other direction": "The route runs across the close-packed rows. On the corrected potential the route has 3 moves, of 0.7, 2.2 and 0.7 Å, and advances by (0.0, 3.6) Å."}, "sites_and_saddles_in_r²SCAN+rVV10": {"lowest site": {"place": "a hollow of the trough", "nearest_neighbours_A": "1 Cu at 1.99, 4 Cu at 2.10", "height_over_the_clean_slab's_outermost_atom_A": 0.61, "most_displaced_atom_of_the_slab": "Cu, by 0.24 Å", "adatom's_Bader_charge_e": -1.09, "adatom's_Hirshfeld_moment_muB": 0.0, "change_in_the_work_function_eV": 0.09, "atoms_around_the_adatom_A": "O 0.00 0.00 0.00; Cu 0.00 0.00 -1.99; Cu -1.27 1.59 -0.53; Cu 1.27 1.59 -0.53; Cu -1.27 -1.59 -0.53; Cu 1.27 -1.59 -0.53; Cu 2.58 0.00 -1.85; Cu -2.58 0.00 -1.85; Cu -1.27 1.80 -3.05; Cu 1.27 1.80 -3.05; Cu -1.27 -1.81 -3.05; Cu 1.27 -1.81 -3.05; Cu 0.00 3.49 -1.68; Cu 0.00 -3.49 -1.68"}, "saddle of the hop in the easiest direction": {"energy_over_the_lowest_site_eV": 0.141, "place": "0.5 Å from a long bridge, in the trough", "nearest_neighbours_A": "2 Cu at 1.91, 1 Cu at 1.97", "height_over_the_clean_slab's_outermost_atom_A": 0.59, "most_displaced_atom_of_the_slab": "Cu, by 0.09 Å", "adatom's_Bader_charge_e": -1.05, "adatom's_Hirshfeld_moment_muB": 0.0, "change_in_the_work_function_eV": 0.12, "adatom's_rough_share_of_the_motion_along_the_path": 0.74, "atoms_around_the_adatom_A": "O 0.00 0.00 0.00; Cu 0.53 -1.76 -0.52; Cu 0.53 1.76 -0.52; Cu -0.82 0.00 -1.79; Cu 1.79 0.00 -1.76; Cu -2.06 1.79 -0.58; Cu -2.06 -1.79 -0.58; Cu 0.49 1.79 -3.01; Cu 0.49 -1.79 -3.01; Cu 3.04 1.80 -0.59; Cu 3.04 -1.80 -0.59; Cu -3.32 0.00 -1.75; Cu -0.76 3.55 -1.71; Cu -0.76 -3.55 -1.71; Cu -2.03 1.79 -3.03; Cu -2.03 -1.79 -3.03"}, "saddle of the hop in another direction": {"energy_over_the_lowest_site_eV": 0.452, "place": "a short bridge, on a row", "nearest_neighbours_A": "2 Cu at 1.78", "height_over_the_clean_slab's_outermost_atom_A": 1.28, "most_displaced_atom_of_the_slab": "Cu, by 0.16 Å", "adatom's_Bader_charge_e": -0.95, "adatom's_Hirshfeld_moment_muB": 0.0, "change_in_the_work_function_eV": 0.43, "adatom's_rough_share_of_the_motion_along_the_path": 0.97, "atoms_around_the_adatom_A": "O 0.00 0.00 0.00; Cu 1.35 0.00 -1.15; Cu -1.35 0.00 -1.15; Cu 0.00 -1.77 -2.43; Cu 0.00 1.78 -2.43; Cu 1.27 0.00 -3.68; Cu -1.27 0.00 -3.68; Cu 2.52 -1.77 -2.43; Cu -2.52 -1.77 -2.43; Cu 2.52 1.78 -2.43; Cu -2.52 1.78 -2.43; Cu 1.26 -3.57 -1.28; Cu -1.26 -3.57 -1.28; Cu 1.26 3.57 -1.28; Cu -1.26 3.57 -1.28; Cu 3.80 0.00 -1.29; Cu -3.80 0.00 -1.29"}, "other site 1": {"energy_over_the_lowest_site_eV": 0.0, "place": "0.7 Å from a hollow of the trough", "nearest_neighbours_A": "2 Cu at 1.87, 1 Cu at 1.96", "height_over_the_clean_slab's_outermost_atom_A": 0.7, "most_displaced_atom_of_the_slab": "Cu, by 0.13 Å", "adatom's_Bader_charge_e": -1.04, "adatom's_Hirshfeld_moment_muB": 0.0, "change_in_the_work_function_eV": 0.15, "atoms_around_the_adatom_A": "O 0.00 0.00 0.00; Cu 1.34 -1.15 -0.61; Cu -1.34 -1.15 -0.61; Cu 0.00 0.71 -1.82; Cu 1.28 2.49 -0.68; Cu -1.28 2.49 -0.68; Cu 2.54 0.68 -1.86; Cu -2.54 0.68 -1.85; Cu 0.00 -2.89 -1.85; Cu 1.26 -1.11 -3.11; Cu -1.26 -1.11 -3.11; Cu 3.80 -1.13 -0.70; Cu -3.80 -1.13 -0.70; Cu 1.26 2.45 -3.13; Cu -1.26 2.45 -3.13"}, "other site 2": {"energy_over_the_lowest_site_eV": 0.081, "place": "a long bridge, in the trough", "nearest_neighbours_A": "2 Cu at 1.91, 2 Cu at 2.04", "height_over_the_clean_slab's_outermost_atom_A": 0.47, "most_displaced_atom_of_the_slab": "Cu, by 0.11 Å", "adatom's_Bader_charge_e": -1.07, "adatom's_Hirshfeld_moment_muB": 0.0, "change_in_the_work_function_eV": 0.08, "atoms_around_the_adatom_A": "O 0.00 0.00 0.00; Cu 0.00 1.86 -0.40; Cu 0.00 -1.86 -0.40; Cu -1.30 0.00 -1.57; Cu 1.30 0.00 -1.57; Cu 2.56 -1.84 -0.46; Cu -2.56 1.84 -0.46; Cu 2.56 1.84 -0.46; Cu -2.56 -1.84 -0.46; Cu 0.00 1.78 -2.88; Cu 0.00 -1.78 -2.88; Cu -3.78 0.00 -1.60; Cu 3.79 0.00 -1.60; Cu -1.25 3.58 -1.60; Cu -1.25 -3.58 -1.60; Cu 1.25 3.58 -1.60; Cu 1.25 -3.58 -1.60"}}, "in_the_other_searches": {"PBEsol": {"lowest site": {"place": "0.7 Å from a hollow of the trough", "nearest_neighbours_A": "2 Cu at 1.86, 1 Cu at 1.96", "size_of_the_adatom's_moment_muB": 0.0}, "saddle of the easiest hop": {"place": "0.5 Å from a long bridge, in the trough", "nearest_neighbours_A": "2 Cu at 1.91, 1 Cu at 1.98", "size_of_the_adatom's_moment_muB": 0.0}}, "RPBE": {"lowest site": {"place": "0.8 Å from a hollow of the trough", "nearest_neighbours_A": "2 Cu at 1.89, 1 Cu at 2.01", "size_of_the_adatom's_moment_muB": 0.0}, "saddle of the easiest hop": {"place": "0.5 Å from a long bridge, in the trough", "nearest_neighbours_A": "2 Cu at 1.95, 1 Cu at 2.02", "size_of_the_adatom's_moment_muB": 0.0}}}, "clean_surface": {"work_function_eV": {"r²SCAN+rVV10": 4.44, "PBEsol": 4.48, "RPBE": 4.18}, "top_layer's_d_band_centre_from_the_Fermi_level_eV": {"r²SCAN+rVV10": {"Cu": -2.43}}}, "free_atom": {"moment_muB": {"r²SCAN+rVV10": 2.0, "PBEsol": 2.0, "RPBE": 2.0}}, "run_times": ["r²SCAN+rVV10 relaxation of a bulk metal in the DFT code (1 atoms): 8 s on 8 vCPUs (AMD EPYC).", "r²SCAN+rVV10 relaxation of a clean slab (84 atoms): 425 s on 16 vCPUs (AMD EPYC).", "search for sites and paths on the learned potential PET-MAD-S v1.6.0 (85 atoms): 212 s on 8 vCPUs (AMD EPYC).", "r²SCAN+rVV10 single points that steer the search in the DFT code, 3 runs (85 atoms): 92 to 435 s each on 16 vCPUs (AMD EPYC 9755, Intel Xeon, Intel Xeon 6975P-C).", "search for sites and paths on the learned potential PET-MAD-S v1.6.0, corrected to the DFT points so far, 7 runs (85 atoms): 262 to 511 s each on 8 vCPUs (AMD EPYC, Intel Xeon).", "r²SCAN+rVV10 points that settle a minimum, and its search for lower states, in the DFT code, 3 runs (85 atoms): 720 to 1,072 s each on 16 vCPUs (AMD EPYC, Intel Xeon).", "r²SCAN+rVV10 points that settle a saddle, and its search for lower states, in the DFT code, 2 runs (85 atoms): 887 to 2,202 s each on 16 vCPUs (AMD EPYC, Intel Xeon).", "r²SCAN+rVV10 single point of a clean slab, with the search for lower states, in the DFT code (84 atoms): 1,693 s on 16 vCPUs (Intel Xeon).", "r²SCAN+rVV10 states of a free atom in the DFT code (1 atoms): 51 s on 8 vCPUs (AMD EPYC).", "r²SCAN+rVV10 single points for the adatom's vibrations in the DFT code, 3 runs (85 atoms): 443 to 541 s each on 16 vCPUs (AMD EPYC 9755, Intel Xeon 6975P-C).", "PBEsol relaxation of a bulk metal in the DFT code (1 atoms): 7 s on 8 vCPUs (AMD EPYC).", "PBEsol relaxation of a clean slab, 2 runs (84 atoms): 30 to 245 s each on 16 vCPUs (AMD EPYC).", "PBEsol single point of a clean slab, with the search for lower states, in the DFT code (84 atoms): 595 s on 16 vCPUs (Intel Xeon 6975P-C).", "PBEsol states of a free atom in the DFT code (1 atoms): 16 s on 8 vCPUs (AMD EPYC).", "PBEsol points that settle a minimum, and its search for lower states, in the DFT code, 3 runs (85 atoms): 345 to 658 s each on 16 vCPUs (AMD EPYC, Intel Xeon).", "PBEsol points that settle a saddle, and its search for lower states, in the DFT code, 3 runs (85 atoms): 474 to 1,541 s each on 16 vCPUs (Intel Xeon).", "PBEsol single points that steer the search in the DFT code (85 atoms): 57 s on 16 vCPUs (Intel Xeon).", "RPBE relaxation of a bulk metal in the DFT code (1 atoms): 6 s on 8 vCPUs (AMD EPYC).", "RPBE relaxation of a clean slab, 2 runs (84 atoms): 29 to 254 s each on 16 vCPUs (AMD EPYC).", "RPBE single point of a clean slab, with the search for lower states, in the DFT code (84 atoms): 556 s on 16 vCPUs (Intel Xeon 6975P-C).", "RPBE states of a free atom in the DFT code (1 atoms): 16 s on 8 vCPUs (AMD EPYC).", "RPBE points that settle a minimum, and its search for lower states, in the DFT code, 3 runs (85 atoms): 405 to 892 s each on 16 vCPUs (AMD EPYC, Intel Xeon).", "RPBE points that settle a saddle, and its search for lower states, in the DFT code, 3 runs (85 atoms): 380 to 980 s each on 16 vCPUs (AMD EPYC, Intel Xeon)."]}